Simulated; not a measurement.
{"formula": "C10H8FeN4O2", "space_group": "P-1", "property": "band gap", "method": {"name": "HSE06, without phonons or spin–orbit coupling, but for the values that name the coupling", "program": "dft", "known_error": ""}, "notes": ["If this gap lies between the filled and the empty d levels of Fe, HSE06 may overstate it, since in pyrite it sets such levels over 1 eV farther apart than GW does (Zhang and Jiang, 2021, Front. Chem. 9, 747972).", "HSE06's band edges were sought on its k-mesh, at points where the ground state's bands lie at or near their edges, and where its own levels pointed to a narrower gap. So a place that symmetry doesn't fix is usually taken from those bands, and is only rough.", "Coordinates of k are in the reciprocal axes of the conventional cell."], "structure": {"cell": {"a": 7.347, "b": 8.756, "c": 8.924, "alpha": 78.34, "beta": 72.61, "gamma": 69.87}, "sites": [["Fe", "2i", 0.0328, 0.1914, 0.2065], ["C", "2i", 0.0739, 0.3183, 0.8677], ["C", "2i", 0.1632, 0.3146, 0.7077], ["C", "2i", 0.1987, 0.8408, 0.3185], ["C", "2i", 0.2589, 0.0485, 0.9228], ["C", "2i", 0.2911, 0.9146, 0.0482], ["C", "2i", 0.3093, 0.1725, 0.6552], ["C", "2i", 0.3247, 0.6826, 0.3031], ["C", "2i", 0.3577, 0.0379, 0.764], ["C", "2i", 0.4204, 0.7574, 0.0243], ["C", "2i", 0.438, 0.6405, 0.1535], ["O", "2i", 0.2111, 0.36, 0.326], ["O", "2i", 0.3746, 0.6999, 0.6469], ["N", "2i", 0.1214, 0.1888, 0.9742], ["N", "2i", 0.1466, 0.2828, 0.2707], ["N", "2i", 0.182, 0.9555, 0.1942], ["N", "2i", 0.2066, 0.7581, 0.7184], ["H", "2i", -0.0379, 0.4273, 0.9141], ["H", "2i", 0.1085, 0.8788, 0.4332], ["H", "2i", 0.1188, 0.4215, 0.6261], ["H", "2i", 0.335, 0.5943, 0.4066], ["H", "2i", 0.3843, 0.1692, 0.531], ["H", "2i", 0.4703, 0.9255, 0.7271], ["H", "2i", 0.5056, 0.7281, 0.9064], ["H", "2i", 0.4609, 0.4823, 0.8606]], "relaxed_in": "r²SCAN+rVV10", "starting_structure": "a measured one from the Crystallography Open Database"}, "values": {"band_gap_eV": 2.58, "gap_type": "indirect", "valence_top_at": "near k = (0.5, 0.33, 0)", "conduction_bottom_at": "zone-boundary point k = (0, 0.5, 0.5)", "least_direct_gap_eV": 2.63, "least_direct_gap_at": "zone-boundary point k = (0, 0.5, 0.5)", "band_gap_with_spin_orbit_eV": 2.58}, "ground_state": {"method": "r²SCAN+rVV10", "program": "dft", "energy_above_hull_meV_per_atom": 350, "band_gap_eV": 1.45, "magnetic_order": "none"}, "notes_on_the_results": {"notes": ["Spin–orbit coupling doesn't change the gap in r²SCAN on this structure, and so is taken not to change HSE06's.", "The remaining notes are on the crystal's structure and ground state.", "Its volume ends 7% smaller than in the measured structure from which it began. The calculation leaves out thermal and zero-point expansion."]}, "run_times": {"this_property": ["HSE06 single point with band energies (50 atoms, 36 k-points, bands at 7 k-points): 57 s on 32 vCPUs (Intel Xeon).", "r²SCAN single point, 2 runs (50 atoms): 9 s (3×3×3 k-mesh) and 13 s (80 k-points) on 16 vCPUs (AMD EPYC).", "r²SCAN single point with band energies, 2 runs (50 atoms, 3×3×3 k-mesh): 14 s (bands at 53 k-points) and 17 s (bands at 107 k-points) on 16 vCPUs (AMD EPYC).", "r²SCAN+SOC single point with band energies (50 atoms, 3×3×3 k-mesh, with a search for the band edges over many further k-points): 21 s on 16 vCPUs (AMD EPYC).", "Together these used 50 vCPU-minutes.", "Of these, the runs added for a study of the band edges with spin–orbit coupling (methods run: r²SCAN, r²SCAN+SOC) used 20 vCPU-minutes.", "A calculation may also rest on runs that weren't added for it."]}}